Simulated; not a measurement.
{"step": "AlCpI2* → AlI2* + (Cp)*", "abbreviations": {"Cp": "cyclopentadienyl, C5H5"}, "face": "Ni₂Al₃(10-11)", "about": "Part of a network of reactions for the thermal atomic layer deposition of Ni2Al3 on itself. The slab was cut from the crystal at rev-vdW-DF2's lattice (a = 4.023, c = 4.895 Å), and is 8.5 Å thick, with its lowest 56% of atoms held and Al outermost. In rev-vdW-DF2 it had the lowest surface energy of 27 endings of 9 low-index faces that aren't polar, each in its smallest cell, at chemical potentials midway between those of the film's equilibria with its two neighbouring solids. In rev-vdW-DF2's tests of this slab with Cl, CO and an adatom, a finer k-mesh than the energies' moved an energy of adsorption by up to 0.01 eV (0.9%), a wider cell (where the site was the same) by 0.01 eV (0.9%), and more held layers by 0.04 eV (2.9%), where the percentages are of those energies' mean size.", "method": "Plane-wave PAW DFT in our DFT code. rev-vdW-DF2 made the structures and vibrations, from starts that learned potentials proposed, and r²SCAN+rVV10, optB88-vdW and RPBE are single points on those structures. optB88-vdW is close kin to rev-vdW-DF2, so their agreement shows little, and RPBE has no dispersion, so it binds large fragments too weakly. A star marks what is adsorbed. Each fragment is alone in its cell on a clean face, where a film that grows is crowded and rough. Energies are electronic, with no zero-point energy unless they say so. The slab is Al60Ni30, with its lowest 50 atoms held, in a cell of 1.21 nm² by 25 Å, with a dipole correction. Its k-mesh is 2×2 shifted for structures and 3×3 for energies, which are extrapolated from a Gaussian smearing of 0.2 eV. Each energy had a search for lower electronic states. rev-vdW-DF2's also tested for a magnet, and the other methods have spin only where it found one. Wavenumbers are with the slab held still, so by the reduced mass the stretch of a bond to one of its atoms is too low, by up to about half where that atom is much the lighter. Reactants and products are each at their lowest found, and apart, from runs that aren't among those timed here. Free molecules and solids were relaxed in rev-vdW-DF2 too, in cells and meshes of their own, and each method has one cutoff for them and the slab. Atoms count as bonded within 1.22 times the sum of their covalent radii plus 0.1 Å, and hollows of different stacking aren't told apart.", "search": "The learned potential PET-MAD began 32 scans, and refined the lowest, which it also tried at 24 other places. Another learned potential climbed from 32 copies of the lowest tops. DFT tried 3 of the lowest paths, and a lower one may exist. Moves between sites and conformers are taken to be faster than the step. One calculator jumped between all these structures, which is the likely cause of any warning on its trajectory's energy.", "known_errors": ["Against 15 barriers of small molecules on Ru, Rh, Ir and NiAl, derived from measurements (three are those of functionals that match molecular beams, one of them RPBE), the mean absolute error was 0.41 eV (46% of the mean size) in rev-vdW-DF2, 0.50 (55%) in r²SCAN+rVV10, 0.35 (39%) in optB88-vdW and 0.16 (18%) in RPBE. On average rev-vdW-DF2 put the 7 from the gas 0.56 eV (77%) too low, the 5 splittings on the surface 0.29 eV (31%) too low and the 3 recombinations 0.28 eV (22%) too high. In rev-vdW-DF2, 29 differences between them of over 0.2 eV (0.87 on average) were 58% off, and 86% had the right sign. So rev-vdW-DF2 missed our pass mark (0.2 eV and 25%, with differences under 50% off and 85% right in sign). RPBE met it. Trends between faces are barely tested. No measured case had a halogen, a precursor or a large ligand, or was on Mo or a silicide.", "In all 26 whole reactions that were checked against tabulated enthalpies (of metal halides, carbonyls and RuO₄), all four methods put the way from the gaseous precursor to the film too far uphill, by a mean 1.6 to 1.9 eV a molecule (47% to 57% of the mean size). Their spread doesn't show this error, and how it's shared among the steps is unknown.", "A random 162 steps were searched again on PET-MAD alone, about three times as hard and from another seed. In rev-vdW-DF2 its top was over 0.1 eV lower (about 14% of a typical barrier) in 24, and that much higher in 11. Only 10 of the lower ones were converged saddles that lead to the products, and those were at most 0.5 eV lower.", "As a test of the program alone, VASP made r²SCAN+rVV10 single points on the same structures for 1099 steps of smaller fragments without spin. Its barriers differed from our DFT code's by a mean 0.004 eV (0.6% of their mean size), and by at most 0.03."], "outcome": "The top is a saddle that was converged on DFT's forces, with a negative curvature along its mode. DFT relaxations from its two sides gave the structures before and after it. Those could stop at 0.05 eV/Å, so either may be a shelf and no true minimum.", "top_above_the_reactants_eV": {"rev-vdW-DF2": 0.55, "r²SCAN+rVV10": 0.45, "optB88-vdW": 0.62, "RPBE": 0.66, "range": "0.21 eV, 37% of their mean size (0.17 eV without RPBE)"}, "top_above_the_free_molecule_eV": {"rev-vdW-DF2": -2.27, "r²SCAN+rVV10": -2.34, "optB88-vdW": -2.29, "RPBE": -0.66, "range": "1.68 eV, 89% of their mean size (0.07 eV without RPBE)", "signs": "agree"}, "reaction_energy_eV": {"rev-vdW-DF2": -0.25, "r²SCAN+rVV10": -0.16, "optB88-vdW": -0.31, "RPBE": -0.53, "range": "0.37 eV, 118% of their mean size (0.15 eV without RPBE)", "signs": "agree"}, "rates": {"about": "By transition-state theory, at kT/h over the highest in free energy of the top and the two sides, with no tunnelling, diffusion or count of equivalent paths. Where two fragments meet, a constant is per site, and is to be multiplied by both coverages. The adsorbate's atoms vibrate harmonically on a rigid slab, with imaginary modes and those under 50 cm⁻¹ raised to that, which understates the entropy of what is loosely bound.", "°C": [200, 300, 400], "forward": {"rev-vdW-DF2_zero_point_change_to_the_top_eV": -0.03, "rev-vdW-DF2_prefactor_over_the_top_at_300_°C_per_s": "8.5e+12", "log10_rate_constant_per_s": {"rev-vdW-DF2": [7.3, 8.3, 9.0], "r²SCAN+rVV10": [8.3, 9.2, 9.8], "optB88-vdW": [6.5, 7.7, 8.5], "RPBE": [6.1, 7.3, 8.2], "range": [2.2, 1.9, 1.6], "range_without_RPBE": [1.8, 1.5, 1.3]}}, "backward": {"rev-vdW-DF2_zero_point_change_to_the_top_eV": -0.01, "rev-vdW-DF2_prefactor_over_the_top_at_300_°C_per_s": "3.7e+12", "log10_rate_constant_per_s": {"rev-vdW-DF2": [4.1, 5.6, 6.6], "r²SCAN+rVV10": [6.1, 7.3, 8.1], "optB88-vdW": [2.7, 4.4, 5.6], "RPBE": [-0.1, 2.2, 3.7], "range": [6.2, 5.1, 4.4], "range_without_RPBE": [3.4, 2.9, 2.5]}}, "from_the_gas": {"about": "Of an ideal gas that is trapped at every collision, and then either leaves or takes this step, on 15 sites a nm².", "collisions_per_site_and_s_at_10_Pa": [4300.0, 3900.0, 3600.0], "log10_chance_per_collision": {"rev-vdW-DF2": [0.0, 0.0, 0.0], "r²SCAN+rVV10": [0.0, 0.0, 0.0], "optB88-vdW": [0.0, 0.0, 0.0], "RPBE": [0.0, -0.4, -1.1], "range": [0.0, 0.4, 1.1], "range_without_RPBE": [0.0, 0.0, 0.0]}}}, "in_rev-vdW-DF2": {"apart": {"AlCpI2*": "Al to 1 Al; C to 1 Al (×4); I to 1 Al (×2)", "AlI2*": "Al to 2 Al; I to 1 Al", "(Cp)*": "C to 1 Al (×3)"}, "along_the_path": {"before": {"eV_against_the_top_on_the_structures_mesh": -0.05, "parting_Al1–C10_Å": 2.19, "bonded": "Al to 3 Al and 1 Ni; C to 1 Al (×3); I to 1 Al (×2)"}, "top": {"eV_against_the_top_on_the_structures_mesh": 0.0, "parting_Al1–C10_Å": 2.57, "bonded": "Al to 4 Al and 1 Ni; C to 1 Al (×3); I to 1 Al (×2)"}, "after": {"eV_against_the_top_on_the_structures_mesh": -0.29, "parting_Al1–C10_Å": 3.78, "bonded": "Al to 3 Al and 1 Ni; C to 1 Al (×3); I to 1 Al (×2)"}}, "at_the_top": {"bonds_to_the_slab_Å": {"Al1–Al(s)": [2.57, 2.73, 2.73, 2.8], "Al1–Ni(s)": [2.65], "C2–Al(s)": [2.08], "C8–Al(s)": [2.08], "C10–Al(s)": [2.14], "I12–Al(s)": [3.07], "I13–Al(s)": [3.07]}, "own_bonds_Å": {"C2–C4": 1.48, "C4–C6": 1.38, "C6–C8": 1.48, "C2–C10": 1.58, "C8–C10": 1.58, "Al1–I12": 2.63, "Al1–I13": 2.63}, "bader_charge_e": -2.09, "bader_charges_e": {"Al1": 1.31, "C2": -0.54, "C4": -0.16, "C6": -0.16, "C8": -0.54, "C10": -0.7, "I12": -0.7, "I13": -0.7}, "work_function_eV": {"clean": 3.87, "with_it": 4.02}, "d_band_centre_of_the_bonded_atoms_when_clean_eV": -2.25, "largest_move_of_a_slab_atom_Å": 0.24, "wavenumbers_cm-1": "53i 34 41 44 52 69 93 95 131 210 237 289 299 328 351 523 564 673 742 748 793 829 887 915 954 974 989 1057 1077 1106 1195 1219 1310 1472 2872 2963 2966 3066 3085", "structure_Å": "Al1 0.00 0.00 1.65; C2 -2.87 -2.37 2.03; H3 -3.39 -1.66 2.69; C4 -3.06 -3.79 2.39; H5 -4.03 -4.21 2.68; C6 -1.88 -4.49 2.39; H7 -1.79 -5.54 2.68; C8 -0.72 -3.65 2.03; H9 0.15 -3.78 2.68; C10 -1.30 -2.18 2.03; H11 -1.02 -1.71 3.00; I12 -1.74 1.42 3.03; I13 2.07 -0.86 3.02; Ni(s) 0.12 0.20 -0.99; Al(s) -1.00 -1.68 -0.02; Al(s) -1.89 1.05 -0.02; Al(s) 1.82 -1.16 -0.02; Al(s) 1.22 2.03 0.16; Al(s) -3.66 -2.16 0.11; Al(s) -0.17 -4.25 0.11"}}, "notes": ["No barrier was sought between the gas and its adsorbed state."], "doubts": ["Some of these results are doubtful; see the notes after them."], "notes_on_the_results": {"doubts": ["AlCpI2* has a ring that lies on the slab, and holds its Al by only one carbon, so it's well on the way to splitting."]}, "run_times": ["a search for a fragment's poses with the learned potential PET-MAD (103 atoms): 1,423 s on 16 vCPUs (AMD EPYC).", "a search for a step's saddles with the learned potential PET-MAD (103 atoms): 1,556 s on 16 vCPUs (AMD EPYC).", "rev-vdW-DF2 search for a saddle and its ends in our DFT code, with the learned potential PET-MAD choosing the steps, 2 runs (103 atoms): 404 to 857 s each on 16 vCPUs (AMD EPYC, Intel Xeon).", "rev-vdW-DF2 relaxation of a slab in our DFT code (90 atoms): 31 s on 16 vCPUs (AMD EPYC).", "rev-vdW-DF2 single point on a slab in our DFT code, with a search for lower electronic states, 3 runs (90 to 103 atoms): 43 to 844 s each on 16 vCPUs (Intel Xeon).", "r²SCAN+rVV10 single point on a slab in our DFT code, with a search for lower electronic states, 2 runs (90 to 103 atoms): 135 to 148 s each on 16 vCPUs (AMD EPYC).", "optB88-vdW single point on a slab in our DFT code, with a search for lower electronic states, 2 runs (90 to 103 atoms): 32 to 57 s each on 16 vCPUs (AMD EPYC).", "RPBE single point on a slab in our DFT code, with a search for lower electronic states, 2 runs (90 to 103 atoms): 34 to 42 s each on 16 vCPUs (AMD EPYC).", "searches for saddles and their ends with a learned potential, and not DFT (103 atoms): 19 s on one shared H100.", "rev-vdW-DF2 force constants of an adsorbate by finite differences in our DFT code, 3 runs (103 atoms): 570 to 745 s each on 16 vCPUs (AMD EPYC, Intel Xeon)."]}